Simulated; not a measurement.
{"formula": "KRuBr6", "space_group": "F-43m", "property": "orbital make-up of the electronic states", "method": {"name": "r²SCAN+rVV10, with Löwdin's projections of the states", "program": "our DFT code", "known_error": "In our tests on 61 crystals, our DFT code and VASP agreed within 0.05 eV on a centre and 1 point on a share nine times in ten, but another choice of orbitals often changes a share by 10 to 60% of itself, and typically moves a centre by 0.1 eV, or by 0.3 for an early metal's d and 0.7 for a metal's p."}, "notes": ["Our DFT code projects the states on free atoms' orbitals, made orthogonal by Löwdin's method, and our own script averages over energy, so counts and shares are approximate.", "A shell's centre is the mean energy of the middle 80% of its filled states, over all its element's atoms, and its marks are the means around their 10% and 90% points. Its count includes its share of the bonds, so a formally empty shell has one too.", "Energies are from the valence-band top, and states are counted down to −12 eV, or −17 for K 3p and Br 4p. A shell may have gaps between its marks, so its centre is a mean and needn't be a level. Weight in a distant band can pull a mark far out, and the centre too.", "The shares of the highest filled and the lowest empty state are means over any states that are degenerate with them. Those within 0.3 eV can differ, since a flatter band nearby can outweigh that state.", "The rest of the states lies in shells that aren't named, such as most elements' outer s, or in no orbital, as between the atoms. Most metals' empty p shells aren't projected on, so their neighbours' counts and shares take in part of that weight.", "These states are calculated without spin–orbit coupling, which would split Br 4p.", "The remaining notes are on the crystal's structure and ground state.", "Without a U, the gap in r²SCAN+rVV10 of a compound with moments on an open d shell can be several times too narrow.", "r²SCAN+rVV10 can choose the wrong magnetic order, or give one to a crystal that really has none."], "caution": "The crystal's structure or ground state is in some doubt; see the notes after the results.", "values": {"filled_shells": {"K 3p": {"electrons_per_atom": 6.0, "centre_eV": -12.63, "lower_mark_eV": -12.7, "upper_mark_eV": -12.6}, "Ru 4d": {"electrons_per_atom": 6.3, "centre_eV": -3.89, "lower_mark_eV": -4.7, "upper_mark_eV": -1.3}, "Br 4p": {"electrons_per_atom": 5.3, "centre_eV": -1.92, "lower_mark_eV": -4.2, "upper_mark_eV": -0.5}}, "shares_within_0.3_eV_of_the_valence_band_top_percent": {"Br 4p": 100}, "shares_within_0.3_eV_of_the_conduction_band_bottom_percent": {"Ru 4d": 62, "Br 4p": 36, "the rest": 2}, "shares_of_the_highest_filled_state_percent": {"Br 4p": 100}, "shares_of_the_lowest_empty_state_percent": {"Ru 4d": 69, "Br 4p": 29, "the rest": 2}}, "structure": {"cell": {"a": 10.148}, "sites": [["K", "4a", 0, 0, 0], ["Ru", "4c", 0.25, 0.25, 0.25], ["Br", "24g", 0.007, 0.25, 0.25]], "relaxed_in": "r²SCAN+rVV10", "starting_structure": "a calculated one, made by putting other elements into a structure from the Materials Project or the Crystallography Open Database and relaxing it with the learned potential PET-OMat"}, "ground_state": {"method": "r²SCAN+rVV10", "program": "our DFT code", "energy_above_hull_meV_per_atom": 49, "magnetic_order": "antiferromagnetic"}, "notes_on_the_results": {"notes": ["The highest energy at which K 3p holds most of the states is −12.60 eV, and the next band begins 7.50 eV above that.", "The remaining notes are on the crystal's structure and ground state.", "The ground state leaves out spin–orbit coupling, which is strong on Ru, and can change or remove the moments, and with them the order and any gap."]}, "run_times": {"this_property": ["Our DFT code, r²SCAN+rVV10 single point with density of states (16 atoms, 100 k-points, 384-point k-mesh for the density of states, spin-polarised): 63 s on 16 vCPUs (Intel Xeon)."]}}